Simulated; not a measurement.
{"material": "amorphous SiO₂/largely crystalline HfO₂ with an oxide layer of 75% Al and 25% Lu", "family": "dipole layers between amorphous silica and largely crystalline hafnia", "design": {"dopant": "Al", "codopant": "Lu", "share": 25}, "added_cations_1e14_per_cm2": {"Al": 5.44, "Lu": 1.81}, "method": "Learned potentials made this structure. NEP89 quenched the two films, and PET-MAD relaxed them, and then, with every mass set to 25 u, melted the middle of the stack at 5000 K, held it at 3200 K for 4.5 ps, cooled it to 1400 K in 9 ps and then to 100 K, and relaxed it. r²SCAN at 500 eV (PAW, Γ point, dipole correction) then relaxed it for up to 12 steps, towards 0.12 eV/Å. Atoms tagged 0 stayed where the potentials put them, and those tagged 2 moved as one body. The undoped stacks' and crystalline oxides' values were calculated beforehand in the DFT code, with the same PAW files. A threshold shift is the vacuum step of a blank, which is the same stack with a layer of HfO₂, less this stack's.", "check_against_measurements": "This method missed its check: for six elements, differences between mean shifts were 0.32 V off, where 0.25 was allowed and predicting no change gives 0.44. That supports a large change's direction, and not its size. The other quantities are unchecked. Measured with Al alone, in other stacks: +40 mV for each 10¹⁴/cm² (Suarez-Segovia et al., IEEE Electron Device Letters), and +0.12 V for 0.56 nm of its oxide (Zheng et al., IEEE Transactions on Electron Devices, 2022). No measured shift was compared for Lu.", "limits": "There is no silicon channel, gate metal or fixed charge, and the layer was put at the interface by hand. The potentials have no explicit long-range electrostatics. PET-MAD's energies favour large dipoles more than r²SCAN's do, so it probably exaggerates differences between layers. The slab's free faces can set its gap. The melt's height is fixed by an assumed volume for each oxide, which the added thickness mostly repeats.", "note": "This is one small glass. Its step scatters from glass to glass by 0.6 to 1.2 V, depending on the layer, so only the mean of many is a prediction. A state's shares are as the DFT code divides it among the atoms, and another division would give other shares.", "zero_of_the_shifts": "The blank only adds HfO₂ to HfO₂, which should shift nothing, yet its vacuum step lies 0.26 ± 0.05 V from that of the stack with no layer, for an unknown cause. So the zero of these shifts is unsure by about that much, and those from the blank were mostly more negative than the measured ones. This layer's mean shift is negative from the blank and positive from the stack with no layer, so the calculation doesn't show which way it moves a threshold.", "threshold_shift_of_all_cells_V": {"mean": -0.041, "standard_error": 0.077, "cells": 127, "mean_from_the_stack_with_no_layer": 0.223}, "r2SCAN": {"vacuum_step_hafnia_less_silica_eV": -1.566, "slab_gap_eV": 3.858, "highest_filled_state_shares": {"O": 0.9, "Si": 0.03, "Hf": 0.0, "Al": 0.0, "Lu": 0.06}, "lowest_empty_state_shares": {"O": 0.41, "Si": 0.01, "Hf": 0.57, "Al": 0.01, "Lu": 0.0}, "threshold_shift_V": 0.214, "largest_force_left_eV_per_angstrom": 0.108, "dopants": {"Al": {"effective_coordination_number": 4.28, "oxygen_bond_angstrom": 1.798, "share_of_its_oxygens_on_Si": 0.41, "share_of_its_oxygens_on_Hf": 0.64}, "Lu": {"effective_coordination_number": 4.81, "oxygen_bond_angstrom": 2.184, "share_of_its_oxygens_on_Si": 0.56, "share_of_its_oxygens_on_Hf": 0.67}}, "Si_O_Si_bridges": 40, "oxygens_on_one_Si": 16, "O_O_bonds": 0}, "structure_from_the_learned_potentials": {"cell_angstrom": [10.5, 10.5, 28.0], "elements": "O O O O Si O O Si O Si O Si O O O O O Si Si O O Si Si Si O Si O O O Si O O O Si Si O O O Si O Si O O Si O Si O O Si O O O O O Si O O O O O O Si O Si Si O O O Si O O Si O O Hf O O O O O Hf O Hf Hf O O O Hf Hf O Hf Hf O O Hf Hf O O O O O O O O O Hf O O Hf Hf O O O O O O O Hf O O O Hf Hf Hf O Hf Hf O O O Hf O O O Hf O O O Hf O Hf O Hf O O O O O Al Al O O O O Al O Lu Al Al O O O Lu Al", "tags": "11101010110011101010101001111111010100000111000000000001100111001111000111221212221211212222211111112212122121221211212111211122221221122111212211111111111111111111", "positions_angstrom": [[2.92, 5.696, 11.314], [7.625, 8.227, 9.516], [10.152, 2.247, 11.907], [5.884, 2.443, 5.357], [3.077, 5.519, 15.102], [0.564, 1.267, 5.272], [9.198, 4.156, 14.158], [8.22, 1.629, 8.157], [8.932, 6.104, 9.259], [4.04, 5.203, 10.2], [4.979, 0.571, 7.122], [3.121, 4.092, 7.539], [7.556, 10.333, 11.269], [0.68, 9.319, 9.965], [1.246, 7.708, 12.245], [8.508, 2.124, 5.117], [9.148, 8.242, 11.594], [9.2, 8.319, 5.734], [1.516, 8.38, 8.931], [8.0, 7.351, 5.128], [5.553, 1.159, 9.535], [5.835, 0.018, 8.375], [7.716, 8.746, 11.069], [1.862, 1.843, 8.634], [3.276, 1.653, 5.488], [4.422, 7.804, 8.905], [8.525, 1.911, 9.706], [3.19, 4.968, 8.862], [10.418, 10.254, 13.15], [1.524, 6.486, 11.084], [8.32, 4.908, 11.607], [1.24, 6.871, 9.55], [7.012, 6.582, 7.405], [9.471, 5.218, 10.485], [3.934, 6.487, 6.026], [3.08, 8.576, 9.371], [9.583, 1.3, 7.353], [5.411, 6.386, 5.332], [4.66, 1.943, 6.306], [0.157, 7.94, 5.085], [6.974, 6.236, 5.804], [1.657, 2.051, 14.224], [3.109, 1.96, 9.66], [8.31, 5.129, 13.2], [1.915, 0.639, 7.542], [9.534, 1.0, 5.75], [1.792, 3.168, 7.671], [2.84, 7.321, 5.167], [8.152, 7.243, 8.365], [7.395, 0.229, 7.969], [2.162, 9.77, 5.281], [4.149, 7.168, 7.468], [7.429, 4.682, 5.485], [3.195, 5.057, 6.251], [1.643, 8.293, 5.664], [4.673, 1.515, 11.906], [4.895, 6.587, 9.913], [9.048, 9.944, 5.483], [7.467, 2.858, 7.399], [9.222, 6.461, 13.6], [4.79, 3.792, 10.526], [8.873, 3.124, 15.353], [4.41, 3.12, 7.396], [1.981, 0.748, 5.897], [4.542, 2.112, 10.424], [0.618, 1.584, 9.582], [5.453, 9.028, 8.757], [2.255, 2.894, 17.045], [7.337, 3.072, 5.791], [9.196, 7.953, 7.337], [1.437, 8.235, 7.261], [9.951, 2.378, 10.335], [3.781, 8.507, 19.247], [7.392, 6.368, 15.722], [2.178, 0.496, 22.487], [0.426, 6.895, 22.912], [7.409, 3.208, 19.214], [2.182, 9.743, 20.903], [5.568, 8.465, 16.908], [5.679, 9.75, 20.9], [9.177, 0.497, 22.485], [5.679, 7.223, 21.1], [0.432, 1.477, 17.615], [5.678, 0.5, 22.484], [7.442, 8.649, 19.171], [6.449, 8.228, 12.023], [5.678, 1.973, 21.094], [5.755, 10.365, 15.882], [7.43, 8.337, 21.383], [7.429, 4.454, 22.857], [5.678, 5.749, 22.488], [0.43, 3.082, 21.385], [3.93, 4.454, 22.86], [10.479, 0.102, 16.318], [7.24, 7.352, 17.631], [8.938, 10.33, 15.027], [9.124, 7.652, 17.041], [6.739, 5.222, 13.647], [7.317, 3.33, 15.691], [2.347, 8.46, 17.203], [0.428, 4.452, 22.857], [9.179, 7.218, 21.091], [0.414, 5.614, 18.319], [7.432, 6.897, 22.91], [9.652, 3.233, 16.827], [7.429, 3.087, 21.383], [2.178, 7.215, 21.097], [9.308, 1.017, 18.599], [3.927, 8.335, 21.387], [9.146, 4.205, 18.767], [7.429, 9.705, 22.858], [0.427, 9.702, 22.854], [5.623, 5.95, 17.349], [2.179, 1.966, 21.096], [4.47, 6.388, 14.973], [5.672, 0.659, 18.045], [3.926, 6.895, 22.915], [5.663, 4.529, 18.819], [9.18, 1.968, 21.096], [8.045, 8.601, 14.578], [3.768, 5.712, 18.946], [2.167, 4.494, 18.573], [3.928, 3.086, 21.385], [3.968, 7.345, 17.625], [5.125, 9.364, 14.296], [7.581, 0.093, 18.731], [2.178, 5.746, 22.489], [5.678, 4.501, 20.902], [3.928, 1.646, 22.911], [3.93, 9.704, 22.861], [5.916, 4.732, 15.592], [7.427, 1.647, 22.909], [9.176, 9.746, 20.9], [4.114, 1.266, 15.872], [4.005, 1.734, 17.872], [9.179, 4.495, 20.899], [0.428, 1.644, 22.915], [0.674, 8.491, 19.117], [0.615, 7.418, 17.376], [2.258, 0.588, 18.347], [9.178, 5.748, 22.483], [0.496, 3.193, 19.184], [0.429, 8.332, 21.382], [2.181, 4.494, 20.904], [10.061, 3.903, 9.805], [0.221, 5.619, 11.517], [3.81, 4.025, 14.998], [7.714, 10.169, 16.799], [2.894, 2.495, 15.277], [2.225, 9.403, 19.005], [3.87, 3.188, 19.288], [0.248, 7.439, 15.255], [7.027, 0.622, 14.515], [2.547, 5.821, 16.682], [0.116, 9.138, 11.672], [1.89, 5.668, 14.069], [6.012, 0.088, 12.608], [0.56, 6.709, 13.648], [0.27, 1.524, 13.342], [5.206, 3.45, 17.208], [7.717, 5.658, 18.657], [9.41, 1.784, 14.596], [6.148, 7.529, 13.95], [8.936, 7.23, 15.237]]}, "structure_after_r2SCAN": {"cell_angstrom": [10.5, 10.5, 28.0], "elements": "O O O O Si O O Si O Si O Si O O O O O Si Si O O Si Si Si O Si O O O Si O O O Si Si O O O Si O Si O O Si O Si O O Si O O O O O Si O O O O O O Si O Si Si O O O Si O O Si O O Hf O O O O O Hf O Hf Hf O O O Hf Hf O Hf Hf O O Hf Hf O O O O O O O O O Hf O O Hf Hf O O O O O O O Hf O O O Hf Hf Hf O Hf Hf O O O Hf O O O Hf O O O Hf O Hf O Hf O O O O O Al Al O O O O Al O Lu Al Al O O O Lu Al", "tags": "11101010110011101010101001111111010100000111000000000001100111001111000111221212221211212222211111112212122121221211212111211122221221122111212211111111111111111111", "positions_angstrom": [[2.931, 5.667, 11.269], [7.603, 8.25, 9.452], [10.098, 2.302, 11.821], [5.884, 2.443, 5.357], [2.777, 5.254, 14.727], [0.564, 1.267, 5.272], [8.928, 3.942, 13.876], [8.22, 1.629, 8.157], [8.946, 6.09, 9.189], [4.066, 5.185, 10.164], [4.979, 0.571, 7.122], [3.121, 4.092, 7.539], [7.601, 10.233, 11.303], [0.63, 9.251, 9.873], [1.182, 7.604, 12.118], [8.508, 2.124, 5.117], [9.115, 8.068, 11.496], [9.2, 8.319, 5.734], [1.509, 8.312, 8.899], [8.0, 7.351, 5.128], [5.544, 1.109, 9.596], [5.835, 0.018, 8.375], [7.697, 8.656, 11.025], [1.862, 1.843, 8.634], [3.276, 1.653, 5.488], [4.422, 7.786, 8.906], [8.503, 1.917, 9.701], [3.182, 4.965, 8.856], [10.258, 10.114, 12.921], [1.519, 6.41, 10.992], [8.221, 4.664, 11.31], [1.218, 6.78, 9.464], [7.012, 6.582, 7.405], [9.444, 5.122, 10.342], [3.934, 6.487, 6.026], [3.057, 8.486, 9.424], [9.583, 1.3, 7.353], [5.411, 6.386, 5.332], [4.66, 1.943, 6.306], [0.157, 7.94, 5.085], [6.974, 6.236, 5.804], [1.467, 1.777, 14.026], [3.108, 1.975, 9.648], [8.022, 4.868, 12.892], [1.915, 0.639, 7.542], [9.534, 1.0, 5.75], [1.792, 3.168, 7.671], [2.84, 7.321, 5.167], [8.152, 7.243, 8.365], [7.395, 0.229, 7.969], [2.162, 9.77, 5.281], [4.149, 7.168, 7.468], [7.429, 4.682, 5.485], [3.195, 5.057, 6.251], [1.643, 8.293, 5.664], [4.578, 1.57, 11.913], [4.928, 6.552, 9.874], [9.048, 9.944, 5.483], [7.467, 2.858, 7.399], [8.879, 6.219, 13.261], [4.828, 3.787, 10.479], [8.612, 2.887, 15.043], [4.41, 3.12, 7.396], [1.981, 0.748, 5.897], [4.527, 2.128, 10.418], [0.626, 1.523, 9.577], [5.41, 9.044, 8.774], [2.06, 2.598, 16.698], [7.337, 3.072, 5.791], [9.196, 7.953, 7.337], [1.437, 8.235, 7.261], [9.957, 2.368, 10.255], [3.523, 8.17, 18.82], [7.084, 6.118, 15.311], [1.916, 0.149, 22.059], [0.164, 6.548, 22.483], [7.163, 2.859, 18.799], [1.919, 9.396, 20.475], [5.326, 8.152, 16.492], [5.417, 9.403, 20.471], [8.915, 0.15, 22.057], [5.416, 6.876, 20.672], [0.238, 1.167, 17.212], [5.416, 0.153, 22.056], [7.188, 8.323, 18.779], [6.352, 8.109, 11.805], [5.416, 1.626, 20.666], [5.563, 10.092, 15.578], [7.167, 7.99, 20.955], [7.167, 4.107, 22.428], [5.416, 5.402, 22.06], [0.168, 2.735, 20.957], [3.667, 4.107, 22.432], [10.248, -0.214, 15.936], [6.977, 7.034, 17.259], [8.736, 10.069, 14.643], [8.859, 7.289, 16.683], [6.436, 4.905, 13.258], [7.062, 3.089, 15.389], [2.08, 8.138, 16.794], [0.166, 4.105, 22.428], [8.917, 6.871, 20.662], [0.146, 5.287, 17.937], [7.169, 6.55, 22.482], [9.428, 2.975, 16.475], [7.167, 2.74, 20.954], [1.916, 6.868, 20.669], [9.139, 0.692, 18.201], [3.665, 7.988, 20.959], [8.901, 3.898, 18.362], [7.167, 9.358, 22.43], [0.165, 9.355, 22.426], [5.369, 5.634, 16.953], [1.916, 1.618, 20.667], [4.136, 6.178, 14.646], [5.467, 0.351, 17.707], [3.664, 6.548, 22.487], [5.427, 4.195, 18.4], [8.917, 1.621, 20.668], [7.771, 8.367, 14.272], [3.51, 5.398, 18.522], [1.913, 4.175, 18.19], [3.666, 2.739, 20.957], [3.705, 7.018, 17.183], [4.888, 9.178, 13.952], [7.405, -0.218, 18.376], [1.916, 5.399, 22.06], [5.416, 4.154, 20.473], [3.666, 1.298, 22.483], [3.668, 9.357, 22.432], [5.634, 4.448, 15.201], [7.165, 1.3, 22.481], [8.914, 9.399, 20.472], [3.922, 0.971, 15.539], [3.785, 1.386, 17.531], [8.917, 4.148, 20.471], [0.166, 1.297, 22.486], [0.415, 8.149, 18.706], [0.356, 7.071, 16.96], [2.026, 0.246, 17.947], [8.916, 5.401, 22.054], [0.252, 2.862, 18.785], [0.167, 7.985, 20.954], [1.918, 4.147, 20.476], [10.131, 3.866, 9.647], [0.162, 5.548, 11.433], [3.574, 3.788, 14.631], [7.517, 9.862, 16.47], [2.75, 2.232, 14.98], [1.966, 9.048, 18.565], [3.631, 2.867, 18.888], [-0.043, 7.161, 14.862], [6.818, 0.409, 14.248], [2.231, 5.519, 16.298], [0.064, 9.002, 11.533], [1.574, 5.366, 13.719], [5.828, -0.057, 12.366], [0.237, 6.409, 13.256], [0.084, 1.355, 13.149], [4.94, 3.129, 16.811], [7.441, 5.312, 18.246], [9.166, 1.556, 14.312], [5.86, 7.327, 13.669], [8.65, 6.97, 14.881]]}, "run_times": ["melt and quench of 2 cells with the learned potential PET-MAD, 64 runs (164 atoms): 2,126 to 6,002 s each on 4 vCPUs (AMD EPYC, Intel Xeon).", "r²SCAN relaxation, 128 runs (164 atoms): 113 to 1,000 s each on 16 vCPUs (AMD EPYC, Intel Xeon).", "HSE06 single point, 4 runs (164 atoms): 379 to 558 s each on 16 vCPUs (AMD EPYC)."]}